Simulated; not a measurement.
{"film": "hydrogenated amorphous silicon carbide (SiC:H) with 42% H", "guest": "La", "method": "Plane-wave PAW DFT in our DFT code, at Γ, in fixed periodic cells with one added atom of the guest. Many starts were proposed by a learned potential, and r²SCAN found every structure here, with a cutoff of 330 eV, coarse grids and a held total spin. Energies are single points at those structures, with a free spin and the program's search for lower electronic states, in r²SCAN, r²SCAN+rVV10 and PBEsol at 570 eV, and in HSE06 and DD-PBE0 at 510 eV. (The cutoffs are smooth, and the program's warnings quote their upper ends, 10% higher.) Another method may prefer another site, spin or path than r²SCAN's. DD-PBE0 is PBE0 with 1/ε∞ of exact exchange, here 0.24. A full shell with a wide gap was tested for a magnetic state only in r²SCAN. There is no spin–orbit coupling, and no thermal or zero-point term. A cell's highest filled and lowest empty Kohn–Sham levels are given where they lie at the guest, shifted for its images, which can put them outside the gap.", "cells": "The film is modelled by 5 periodic cells, with no surface, which were chosen from 12 for a low energy and a wide gap. Each was built from chosen groups, with no dangling bond, by Wooten, Winer and Weaire's bond switching on our own rough springs, at a chosen 1.95 g/cm³, so its chemistry is assumed, and a deposited film has more defects. The learned potential PET-MAD-S 1.6 then relaxed each, with or without a brief anneal, and kept whichever of 70 or more local disturbances lowered it, and r²SCAN+rVV10 relaxed it to zero stress. This record uses 3 of them.", "check_against_measurements": "We found no measured energy of solution or charge level to check these against. Ten ions' bonds in silica, two silicate glasses and As₂Se₃ were a mean of 3.7% from those in X-ray absorption, and mostly too long, which missed our mark of 3%. The measured ions have compensating charges nearby, which these lack, and six are in a glass of another composition.", "known_errors": "Cells scatter by a median 0.14 eV, and in 10 trials another seed's first search moved the stablest energy by a mean of 0.15 eV (each about 6% of a typical one), and at worst by 0.65 eV. In cells four times as large, 9 energies at charge +1 moved by a mean of 0.02 eV (about 1%), 16 at +2 by 0.10 eV (2%), and 10 at higher charges by 0.25 eV (5%), and at worst by 0.53 eV. About a tenth of charged sites have a potential that is centred away from the guest, and can be further off. VASP's r²SCAN, at the same structures, differed from 21 energies of solution by a mean of 0.04 eV (1.5%). A search twice as hard found a site over 0.1 eV lower for 16 of 81 charges, and ended that much higher for 3. Real films have rarer and deeper sites, and other defects, than a few small cells do, and their density may differ.", "film_alone": {"atoms_in_a_cell": {"Si": 40, "C": 44, "H": 60}, "density_g_per_cm3": 1.98, "r²SCAN_permittivity_at_Γ_as_a_median_of_three_cells": {"static": 5.76, "optical": 4.25}, "gap_at_Γ_eV": {"r²SCAN": 3.09, "r²SCAN+rVV10": 3.06, "PBEsol": 2.67, "HSE06": 3.7, "DD-PBE0": 4.37}}, "definitions": "An energy of solution is that of moving one atom from its own crystal (fcc La, relaxed in each semilocal method on a dense mesh), or from the vacuum, to the lowest site found in a cell. Any electrons go to or from the middle of that method's gap. A real contact sets another Fermi level, and each eV higher adds the charge × 1 eV, so a negative energy needn't mean that the metal dissolves. A charge is the whole cell's, and needn't be the guest's oxidation state. Its images are corrected by Kumagai and Oba's scheme. Charges from 0 to +3 were tried. A learned potential relaxed over 100 starts in a cell, in its voids and its bonds, and at each charge r²SCAN relaxed the lowest few and some others. The guest replaces no atom, so a slow reaction with the film could end lower. A charge has values only if r²SCAN leaves no loose electron, hole or spin in the film in at least half of the cells, though the film's own bonds may take up or give a pair of electrons. A level under 0 or over the gap lies in a band. Two of the film's atoms count as bonded up to 0.33 Å over their covalent radii's sum, unless both are Si, Ge, B or P and they share two or more N, O or C neighbours. A bond is listed as broken or made only if their distance also changes by over 0.5 Å, and a metal's contacts with metals, Si or Ge aren't listed.", "stablest_charge_at_mid-gap": {"r²SCAN": "+1", "r²SCAN+rVV10": "+1", "PBEsol": "+1", "HSE06": "+1", "DD-PBE0": "+1"}, "its_mean_energy_of_solution_eV": {"from_its_crystal": {"r²SCAN": 0.27, "r²SCAN+rVV10": 0.07, "PBEsol": 0.5}, "from_the_free_atom": {"r²SCAN": -3.66, "r²SCAN+rVV10": -4.15, "PBEsol": -4.25, "HSE06": -3.42, "DD-PBE0": -3.44}}, "references'_moments_μB": {"the_free_atom": {"r²SCAN": 3.0, "r²SCAN+rVV10": 3.0, "PBEsol": 1.0, "HSE06": 1.0, "DD-PBE0": 1.0}}, "mean_charge_levels_over_the_valence_edge_eV": {"r²SCAN": {"+3/+1": 0.13, "+1/0": 1.99}, "r²SCAN+rVV10": {"+3/+1": 0.13, "+1/0": 1.96}, "PBEsol": {"+3/+1": 0.17, "+1/0": 1.89}, "HSE06": {"+3/+1": 0.56, "+1/0": 2.46}, "DD-PBE0": {"+3/+1": 0.89, "+1/0": 2.8}}, "methods_agree_on": {"the_stablest_charge": true, "the_sign_from_its_crystal": true, "the_sign_from_the_free_atom": true}, "by_charge": {"0": {"mean_from_its_crystal_eV": {"r²SCAN": 0.71, "r²SCAN+rVV10": 0.5, "PBEsol": 1.05}, "mean_from_the_free_atom_eV": {"r²SCAN": -3.22, "r²SCAN+rVV10": -3.72, "PBEsol": -3.69, "HSE06": -2.81, "DD-PBE0": -2.83}, "r²SCAN_lowest_sites": {"cell 1": {"from_its_crystal_eV": 0.64, "film's_bonds_changed": {"broken": {"Si–C": 3, "Si–H": 1}, "made": {"Si–C": 2}}, "neighbours_Å": "H 2.11, H 2.44, H 2.50, H 2.51, H 2.60, H 2.60, C 2.66, H 2.97", "cell's_moment_μB": 1.0, "guest's_Hirshfeld_moment_μB": 0.57, "highest_filled_level": {"over_the_film's_valence_edge_eV": 2.31, "share_on_the_guest": 0.36}, "atoms_within_3.6_Å_of_the_guest_xyz": "H 0.54 2.02 -0.26; H 0.80 -2.19 -0.73; H 2.22 0.54 1.00; H -0.80 2.18 0.95; H 0.60 0.02 -2.53; H -0.80 -1.32 2.10; C -1.59 -1.57 -1.45; H 1.47 1.43 -1.89; H -1.62 1.66 -1.87; C 1.56 0.54 -2.53; C -1.81 2.07 1.42; Si -0.49 -2.95 -1.06; C -1.82 -1.04 2.46; H 0.20 -1.41 -3.04; Si -3.08 -1.38 -0.44; H 2.62 -2.20 0.15; Si -2.05 0.82 2.80"}, "cell 2": {"from_its_crystal_eV": 0.54, "film's_bonds_changed": {"broken": {"Si–C": 3}, "made": {"Si–C": 1}}, "neighbours_Å": "C 2.44, H 2.57, H 2.57, H 2.61, C 2.63, H 2.83, H 2.92", "cell's_moment_μB": 1.0, "guest's_Hirshfeld_moment_μB": 0.57, "highest_filled_level": {"over_the_film's_valence_edge_eV": 2.25, "share_on_the_guest": 0.4}, "atoms_within_3.6_Å_of_the_guest_xyz": "C -0.38 2.09 1.20; H -1.25 2.15 0.54; H -1.55 -2.03 -0.25; H 0.36 -2.20 1.28; H -1.20 0.43 -2.28; C -2.61 0.25 0.21; H -0.68 2.14 -1.72; H 2.50 1.50 -0.24; H 1.49 -1.07 -2.37; Si -2.63 -1.15 -0.90; C -1.70 -0.52 -2.50; H -0.91 -1.22 -2.78; H 2.29 -2.10 -1.17; H -0.35 -0.26 3.35; H 2.55 -1.00 2.06; C 1.07 -3.01 1.50; H 1.76 0.76 -2.99"}, "cell 3": {"from_its_crystal_eV": 0.95, "film's_bonds_changed": {"broken": {"Si–C": 2, "C–H": 1}, "made": {"Si–C": 1}}, "neighbours_Å": "H 2.14, H 2.23, H 2.39, C 2.51, H 2.59, H 2.66, Si 3.29", "cell's_moment_μB": 1.0, "guest's_Hirshfeld_moment_μB": 0.01, "atoms_within_3.6_Å_of_the_guest_xyz": "H 1.95 -0.63 -0.59; H -1.18 1.41 -1.26; H 0.95 1.49 -1.61; C -2.23 -0.85 -0.78; H -1.48 1.09 1.82; H 0.05 2.50 0.89; H -2.52 0.15 -1.07; H 0.48 -2.47 -1.65; H 1.28 -0.45 2.69; H 0.47 -1.18 -2.85; H 1.15 -3.00 0.07; Si -2.81 -1.33 0.87; C -0.08 3.27 0.10; C -0.04 -2.10 -2.54; Si -1.11 -1.39 2.77; C 0.39 -0.37 3.33; Si 1.33 2.90 -1.17; Si -1.63 2.92 -0.99; Si -1.91 -1.84 -2.30; H 3.14 1.38 -0.72; H 0.15 0.69 3.46; H 2.67 2.29 0.66"}}}, "+1": {"mean_from_its_crystal_eV": {"r²SCAN": 0.27, "r²SCAN+rVV10": 0.07, "PBEsol": 0.5}, "mean_from_the_free_atom_eV": {"r²SCAN": -3.66, "r²SCAN+rVV10": -4.15, "PBEsol": -4.25, "HSE06": -3.42, "DD-PBE0": -3.44}, "r²SCAN_lowest_sites": {"cell 1": {"from_its_crystal_eV": 0.19, "charge_correction_in_that_eV": 0.39, "film's_bonds_changed": {"broken": {"Si–C": 3, "Si–H": 1}, "made": {"Si–C": 2}}, "neighbours_Å": "H 2.06, H 2.42, H 2.49, C 2.52, H 2.58, H 2.58, H 2.73, H 2.84", "cell's_moment_μB": 0, "lowest_empty_level": {"over_the_film's_valence_edge_eV": 1.85, "share_on_the_guest": 0.5}, "atoms_within_3.6_Å_of_the_guest_xyz": "H 0.55 1.96 -0.29; H 0.91 -2.17 -0.59; H -0.66 2.15 1.06; C -1.44 -1.58 -1.34; H 2.31 0.51 1.02; H 0.74 -0.09 -2.47; H -0.69 -1.47 2.19; H 1.55 1.37 -1.80; H -1.53 1.53 -1.84; C 1.68 0.47 -2.42; C -1.66 1.99 1.52; Si -0.35 -3.00 -0.95; C -1.67 -1.12 2.56; Si -2.97 -1.45 -0.34; H 0.32 -1.49 -2.97; C -2.17 2.34 -1.47; Si -1.90 0.74 2.90; H 2.76 -2.27 0.25; Si -2.99 1.97 0.16"}, "cell 2": {"from_its_crystal_eV": 0.1, "charge_correction_in_that_eV": 0.38, "film's_bonds_changed": {"broken": {"Si–C": 3}, "made": {"Si–C": 1}}, "neighbours_Å": "C 2.34, C 2.51, H 2.59, H 2.59, H 2.62, H 2.62, H 2.88", "cell's_moment_μB": 0, "lowest_empty_level": {"over_the_film's_valence_edge_eV": 1.74, "share_on_the_guest": 0.59}, "atoms_within_3.6_Å_of_the_guest_xyz": "C -0.33 1.92 1.30; H -1.23 2.07 0.68; C -2.49 0.06 0.28; H 0.60 -2.33 0.95; H -1.23 0.32 -2.25; H -1.41 -2.20 -0.22; H -0.61 1.98 -1.61; H 2.58 1.27 -0.15; C -1.62 -0.69 -2.43; Si -2.55 -1.36 -0.84; H 1.55 -1.30 -2.32; H -0.77 -1.33 -2.71; H -0.30 -0.48 3.35; H 1.33 3.19 -0.36; H 2.35 -2.31 -1.10; H 1.84 0.52 -2.92; Si 0.76 3.34 1.01; H 2.65 -1.18 2.13"}, "cell 3": {"from_its_crystal_eV": 0.51, "charge_correction_in_that_eV": 0.33, "film's_bonds_changed": {"broken": {"C–H": 1}}, "neighbours_Å": "H 2.11, H 2.40, C 2.51, H 2.53, H 2.61, H 2.75, H 2.89, Si 3.20", "cell's_moment_μB": 0, "lowest_empty_level": {"over_the_film's_valence_edge_eV": 1.93, "share_on_the_guest": 0.32}, "atoms_within_3.6_Å_of_the_guest_xyz": "H 1.95 -0.74 -0.36; H 0.91 1.41 -1.72; C -2.15 -0.94 -0.89; H -1.33 1.52 -1.52; H -1.55 1.10 1.78; H 0.30 2.53 1.02; H -2.50 0.01 -1.28; H 1.34 -0.64 2.48; C -0.03 3.10 0.13; C 0.46 -0.43 3.11; H 0.60 -2.55 -1.80; H 0.49 -1.20 -2.92; Si -2.78 -1.38 0.76; Si -1.09 -1.44 2.64; H 0.30 0.66 3.16; Si -1.68 2.75 -0.70; H 1.22 -3.12 -0.10; Si 1.32 2.81 -1.27; C 0.06 -2.17 -2.66; H 2.71 2.11 0.49; H 3.18 1.31 -0.95"}}}, "+2": {"mean_from_its_crystal_eV": {"r²SCAN": 1.85, "r²SCAN+rVV10": 1.61, "PBEsol": 1.74}, "mean_from_the_free_atom_eV": {"r²SCAN": -2.08, "r²SCAN+rVV10": -2.6, "PBEsol": -3.0, "HSE06": -2.0, "DD-PBE0": -2.01}, "r²SCAN_lowest_sites": {"cell 1": {"from_its_crystal_eV": 1.86, "charge_correction_in_that_eV": 1.21, "film's_bonds_changed": "none", "neighbours_Å": "H 2.41, H 2.48, H 2.59, C 2.68, C 2.71, H 2.81, H 2.87", "cell's_moment_μB": 1.0, "guest's_Hirshfeld_moment_μB": 0.57, "highest_filled_level": {"over_the_film's_valence_edge_eV": 0.35, "share_on_the_guest": 0.43}, "lowest_empty_level": {"over_the_film's_valence_edge_eV": 1.16, "share_on_the_guest": 0.73}, "atoms_within_3.6_Å_of_the_guest_xyz": "H 1.34 1.20 -1.61; H -1.21 1.55 -1.50; H 0.60 -1.88 -1.68; C -2.09 -1.60 -0.48; C -1.55 0.00 2.22; H 1.12 -2.17 1.38; H -0.52 2.82 -0.14; C -1.38 0.98 -2.42; C 0.10 -2.48 1.69; Si -2.81 -0.67 1.00; Si -0.81 -3.04 0.07; H 1.08 2.93 0.61; H 1.90 -0.90 -2.45; C 0.25 -2.90 -1.43; Si -2.24 -0.71 -2.27; C 0.48 3.27 -0.25; Si -0.39 -1.20 3.07; H 1.05 2.01 2.67; Si 1.32 2.68 -1.92; H -1.84 2.61 1.59; Si -1.41 1.79 2.76"}, "cell 2": {"from_its_crystal_eV": 1.95, "charge_correction_in_that_eV": 1.23, "film's_bonds_changed": "none", "neighbours_Å": "H 2.23, H 2.35, H 2.44, H 2.47, H 2.48, H 2.62, C 2.80, H 2.89, H 2.94", "cell's_moment_μB": 1.0, "guest's_Hirshfeld_moment_μB": 0.5, "highest_filled_level": {"over_the_film's_valence_edge_eV": 0.34, "share_on_the_guest": 0.33}, "lowest_empty_level": {"over_the_film's_valence_edge_eV": 1.12, "share_on_the_guest": 0.35}, "atoms_within_3.6_Å_of_the_guest_xyz": "H 1.44 -1.47 0.86; H -1.71 1.26 -1.01; H -0.01 0.55 -2.38; H 0.08 -2.28 -0.95; H 0.08 -0.39 2.45; H -1.73 -1.87 -0.59; C -1.89 1.24 1.66; H 1.95 1.91 0.96; C 0.59 -2.10 -1.91; H 0.40 2.81 0.77; Si -1.87 2.32 0.09; Si 2.60 -0.57 1.37; H 1.65 -1.95 -1.67; C -2.36 -1.92 0.31; C 2.29 1.24 1.76; Si -3.04 -0.28 1.02; Si 0.00 -0.79 -3.13; H 2.53 1.78 -1.06; Si -0.78 0.66 3.12; C -0.35 3.37 0.22; H 1.70 1.40 2.65"}, "cell 3": {"from_its_crystal_eV": 1.74, "charge_correction_in_that_eV": 1.22, "film's_bonds_changed": {"broken": {"Si–H": 1, "C–H": 1}, "made": {"Si–H": 2}}, "neighbours_Å": "H 2.11, H 2.31, H 2.38, H 2.40, H 2.41, H 2.45, C 2.48, H 2.77, H 2.79", "cell's_moment_μB": 1.0, "guest's_Hirshfeld_moment_μB": 0.07, "atoms_within_3.6_Å_of_the_guest_xyz": "H 1.68 0.19 1.26; H 1.94 -0.98 -0.78; H -1.34 -1.48 -1.30; H 0.26 1.58 1.79; H -1.38 -0.47 1.92; H 0.46 -1.71 -1.70; C 0.62 -2.04 1.26; H 2.21 1.40 -0.90; H 0.76 2.42 -1.16; C -0.58 -1.97 -1.93; C 1.64 2.26 -0.53; Si -0.95 -1.93 2.21; Si 2.07 -1.15 2.03; Si 1.43 2.47 1.33; H -3.18 -1.12 -0.10"}}}, "+3": {"mean_from_its_crystal_eV": {"r²SCAN": 3.11, "r²SCAN+rVV10": 2.88, "PBEsol": 2.83}, "mean_from_the_free_atom_eV": {"r²SCAN": -0.82, "r²SCAN+rVV10": -1.34, "PBEsol": -1.91, "HSE06": -0.84, "DD-PBE0": -0.85}, "r²SCAN_lowest_sites": {"cell 1": {"from_its_crystal_eV": 3.16, "charge_correction_in_that_eV": 2.68, "film's_bonds_changed": "none", "neighbours_Å": "H 2.13, H 2.34, H 2.35, H 2.37, H 2.40, H 2.50, H 2.62, C 3.12, C 3.21", "cell's_moment_μB": 0, "lowest_empty_level": {"over_the_film's_valence_edge_eV": 0.22, "share_on_the_guest": 0.69}, "atoms_within_3.6_Å_of_the_guest_xyz": "H -0.43 -2.09 0.05; H 1.35 1.09 1.57; H -1.98 1.24 -0.20; H 1.49 -1.73 0.63; H -0.97 -0.94 -1.99; H -0.38 0.54 -2.41; C 0.58 1.05 -2.28; H -1.15 0.34 2.33; H 0.40 1.98 -1.72; Si 2.25 0.07 -1.98; Si -2.99 0.29 0.46; C 3.11 0.24 -0.25; C -2.24 0.21 2.19; Si 2.59 1.66 0.81; C 1.60 -1.77 -2.14; H 3.17 -0.68 0.34; C -2.95 -1.29 -0.52; Si -1.76 -2.72 -0.39; Si 1.89 -2.68 -0.50; Si -0.22 -2.03 -2.73"}, "cell 2": {"from_its_crystal_eV": 3.12, "charge_correction_in_that_eV": 2.67, "film's_bonds_changed": "none", "neighbours_Å": "H 2.26, H 2.32, H 2.43, H 2.49, H 2.63, H 2.64, H 2.70, C 2.75, H 2.92, H 2.93", "cell's_moment_μB": 0, "lowest_empty_level": {"over_the_film's_valence_edge_eV": -0.04, "share_on_the_guest": 0.72}, "atoms_within_3.6_Å_of_the_guest_xyz": "H 1.32 -1.66 0.79; H -1.87 0.93 -1.01; H -0.21 0.24 -2.41; H -0.07 -0.71 2.38; H 0.26 2.49 0.81; H 1.88 1.60 0.93; H -0.11 -2.53 -0.95; C -2.03 0.89 1.62; C 2.12 0.87 1.71; Si -2.09 2.00 0.09; H 2.34 1.37 -1.07; H -1.84 -2.20 -0.60; C -0.50 2.97 0.18; Si 2.54 -0.93 1.37; C 0.43 -2.39 -1.89; H 1.49 -2.26 -1.65; H 1.54 1.06 2.60; Si -0.95 0.32 3.11; Si -0.14 -1.11 -3.16; C -2.48 -2.25 0.29; Si -3.17 -0.64 1.01; H -0.05 3.33 -0.74"}, "cell 3": {"from_its_crystal_eV": 3.03, "charge_correction_in_that_eV": 2.41, "film's_bonds_changed": {"broken": {"Si–H": 1, "Si–Si": 1, "C–H": 1}, "made": {"Si–H": 2}}, "neighbours_Å": "H 2.13, H 2.31, H 2.36, H 2.40, H 2.43, H 2.43, C 2.59, H 2.77, H 2.77", "cell's_moment_μB": 0, "lowest_empty_level": {"over_the_film's_valence_edge_eV": 0.19, "share_on_the_guest": 0.43}, "atoms_within_3.6_Å_of_the_guest_xyz": "H 1.67 0.27 1.29; H 1.95 -1.00 -0.72; H -1.32 -1.51 -1.24; H -1.30 -0.46 1.97; H 0.48 -1.73 -1.63; H 0.27 1.58 1.83; C 0.73 -2.05 1.39; H 2.23 1.40 -0.85; H 0.78 2.42 -1.11; C -0.55 -1.99 -1.87; C 1.65 2.24 -0.47; Si 2.09 -1.00 2.04; Si -0.89 -1.92 2.28; Si 1.44 2.46 1.39; H -3.16 -1.11 -0.06; H -1.54 0.03 -3.21"}}}}, "doubts": ["Some of these results are doubtful; see the notes after them."], "notes_on_the_results": {"doubts": ["At charge 0 in cell 3, in PBEsol, a hole lies in the film, or in a new bond between its anions.", "At charge 0 in cell 3, in r²SCAN, r²SCAN+rVV10, HSE06 and DD-PBE0, much of the spin lies in the film, away from the guest.", "At charge 0 in cell 3, the film ends 0.50 eV lower in r²SCAN once the guest is taken out again, and that gain isn't counted.", "At charge +2 in cell 3, in PBEsol, a hole lies in the film, or in a new bond between its anions.", "At charge +2 in cell 3, in r²SCAN, r²SCAN+rVV10, HSE06 and DD-PBE0, much of the spin lies in the film, away from the guest."]}, "run_times": ["the guest's starting places, by geometry alone, 3 runs: 19 to 20 s each on 4 vCPUs (AMD EPYC).", "relaxations with a learned potential, and not DFT, 24 runs (145 atoms): 3 to 41 s each on one shared H100.", "relaxations at each charge, in r²SCAN at the searches' cutoff, in our DFT code, 2 runs (145 atoms): 80 to 100 s each on one H200.", "single points in r²SCAN, then r²SCAN+rVV10, then PBEsol, with the search for lower states, in our DFT code, 15 runs (144 to 145 atoms): 31 to 1,103 s each on 8 vCPUs (AMD EPYC, AMD EPYC 9755, Intel Xeon).", "single points in HSE06, then DD-PBE0, with the search for lower states, in our DFT code, 7 runs (144 to 145 atoms): 13 to 29 s each on one H200.", "relaxations of the film with the guest taken out, in r²SCAN at the searches' cutoff, in our DFT code, 3 runs (144 atoms): 595 to 825 s each on 4 vCPUs (AMD EPYC, Intel Xeon).", "single points in r²SCAN, with the search for lower states, in our DFT code, 3 runs (144 atoms): 74 to 213 s each on 8 vCPUs (AMD EPYC, Intel Xeon).", "single points in HSE06, then DD-PBE0, with the search for lower states, in our DFT code, 4 runs (145 atoms): 14 to 26 s each on one H100.", "relaxations at each charge, in r²SCAN at the searches' cutoff, in our DFT code (145 atoms): 76 s on one H100.", "single points in HSE06, then DD-PBE0, with the search for lower states, in our DFT code, 4 runs (145 atoms): 205 to 2,698 s each on 16 vCPUs (Intel Xeon, Intel Xeon 6975P-C, Intel Xeon Platinum 8488C).", "the free atom in r²SCAN, in our DFT code (1 atoms): 119 s on 8 vCPUs (AMD EPYC).", "the free atom in r²SCAN+rVV10, in our DFT code (1 atoms): 150 s on 8 vCPUs (AMD EPYC).", "the free atom in PBEsol, in our DFT code (1 atoms): 238 s on 8 vCPUs (AMD EPYC).", "the free atom in HSE06, in our DFT code (1 atoms): 66 s on 8 vCPUs (AMD EPYC).", "the free atom in DD-PBE0, in our DFT code (1 atoms): 102 s on 8 vCPUs (AMD EPYC).", "the guest's own crystal, relaxed in r²SCAN, in our DFT code (1 atoms): 37 s on 8 vCPUs (AMD EPYC).", "the guest's own crystal, relaxed in r²SCAN+rVV10, in our DFT code (1 atoms): 22 s on 8 vCPUs (AMD EPYC).", "the guest's own crystal, relaxed in PBEsol, in our DFT code (1 atoms): 11 s on 8 vCPUs (AMD EPYC)."]}